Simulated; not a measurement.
{"formula": "K2PbTh2Te6", "space_group": "C2/m", "property": "band gap", "method": {"name": "HSE06, without phonons or spin–orbit coupling, but for the values that name the coupling", "program": "dft", "known_error": "In our tests on 150 semiconductors to which it gave 1 to 4 eV, HSE06 missed the measured gap by 0.3 eV on average, and was up to about 1 eV too narrow in ionic ones."}, "notes": ["HSE06's band edges were sought on its k-mesh, at points where the ground state's bands lie at or near their edges, and where its own levels pointed to a narrower gap. So a place that symmetry doesn't fix is usually taken from those bands, and is only rough.", "The change that spin–orbit coupling makes to the gap is from HSE06 made self-consistent with it.", "In our tests on 16 gaps under 4 eV, HSE06 with the coupling was 0.2 eV narrower than measured on average, and it can be 1 eV narrower in an ionic crystal.", "Coordinates of k are in the reciprocal axes of the conventional cell."], "structure": {"cell": {"a": 7.916, "b": 13.767, "c": 8.509, "beta": 107.34}, "sites": [["K", "4g", 0, 0.1609, 0], ["Pb", "2c", 0, 0, 0.5], ["Th", "4h", 0, 0.3334, 0.5], ["Te", "4i", 0.279, 0, 0.2813], ["Te", "8j", 0.2428, 0.1725, 0.7171]], "relaxed_in": "r²SCAN+rVV10", "starting_structure": "a calculated one from the Alexandria database"}, "values": {"band_gap_eV": 2.41, "gap_type": "indirect", "valence_top_at": "near k = (0, 0.4, 0)", "conduction_bottom_at": "zone-boundary point k = (0, 1, 0)", "least_direct_gap_eV": 2.61, "least_direct_gap_at": "near k = (0, 0.67, 0)", "band_gap_with_spin_orbit_eV": 2.29, "least_direct_gap_with_spin_orbit_eV": 2.48}, "ground_state": {"method": "r²SCAN+rVV10", "program": "dft", "energy_above_hull_meV_per_atom": 11, "band_gap_eV": 2.12, "band_gap_with_spin_orbit_eV": 2.02, "magnetic_order": "none"}, "notes_on_the_results": {"notes": ["At their nearest, the two edges' k-points lie 0.27 Å⁻¹ apart."]}, "run_times": {"this_property": ["HSE06 single point with band energies, 2 runs (11 atoms): 21 s (3×3×3 k-mesh, bands at 9 k-points) and 36 s (12 k-points, bands at 2 k-points) on 16 vCPUs.", "HSE06+SOC single point with band energies (11 atoms, 12 k-points, bands at 2 k-points): 61 s on 32 vCPUs (AMD EPYC).", "Together these used 48 vCPU-minutes."]}}